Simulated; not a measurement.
{"formula": "TeSO5", "space_group": "P-1", "property": "surface energy and band edges", "of": {"face": "(0 1 0)", "termination": "half a plane of O, with half a plane of O at 0.25 Å, half a plane of O at 0.42 Å and O at 0.85 Å beneath it as cut"}, "method": {"name": "r²SCAN+rVV10 on a slab, with HSE06 for the band edges that are marked so", "program": "dft", "known_error": "In our tests on ten faces, ionisation energies were on average 0.4 eV off in HSE06 and 0.8 in r²SCAN, and up to 1.1 and 1.7 too low (MgO), and seven faces' affinities 0.3 and 0.4 eV off on average, and up to 0.9 and 1.2; the surface energy is untested."}, "notes": ["The band edges are the crystal's own, and leave out the face's states in the gap.", "Layers, chains or molecules can stay where the learned potential left them, with forces under the limit, so the outer atoms' moves are unsure.", "The cut isn't flat, but goes round some atoms.", "The cut breaks 2.2 Te–O (1.93 Å) bonds per nm², for the two new faces together.", "The slab is bare and stoichiometric. A learned potential (PET-OMat) chose its cut and starting positions, from which r²SCAN+rVV10 relaxed it, with its middle held. A reconstruction may have been missed.", "The remaining notes are on the crystal's structure and ground state.", "The gap in r²SCAN+rVV10 is typically 20 to 30% too narrow, by our tests.", "With spin–orbit coupling a gap in r²SCAN+rVV10 is usually too narrow, so it needn't be nearer the real one than the gap without."], "caution": "Some of these results are doubtful; see the notes after them.", "structure": {"cell": {"a": 8.175, "b": 8.328, "c": 11.792, "alpha": 82.3, "beta": 71.02, "gamma": 81.26}, "sites": [["Te", "2i", 0.0516, 0.2233, 0.2242], ["Te", "2i", 0.0714, 0.8195, 0.1577], ["Te", "2i", 0.4039, 0.2533, 0.3458], ["Te", "2i", 0.4321, 0.6904, 0.2626], ["S", "2i", 0.1869, 0.3448, 0.601], ["S", "2i", 0.2234, 0.8304, 0.5237], ["S", "2i", 0.2468, 0.388, 0.9565], ["S", "2i", 0.3087, 0.8962, 0.8799], ["O", "2i", 0.0293, 0.8614, 0.5887], ["O", "2i", 0.0819, 0.4856, 0.6545], ["O", "2i", 0.1108, 0.1892, 0.6717], ["O", "2i", 0.1246, 0.9221, 0.8781], ["O", "2i", 0.1403, -0.0041, 0.2154], ["O", "2i", 0.1725, 0.3394, 0.4757], ["O", "2i", 0.1711, 0.5264, 0.0252], ["O", "2i", 0.1991, 0.2313, 0.0376], ["O", "2i", 0.2009, 0.3832, 0.8478], ["O", "2i", 0.2284, 0.6719, 0.2203], ["O", "2i", 0.2583, 0.2749, 0.2438], ["O", "2i", 0.2417, 0.7012, 0.4413], ["O", "2i", 0.2905, 0.9751, 0.4521], ["O", "2i", 0.304, 0.878, 0.0087], ["O", "2i", 0.3024, 0.769, 0.6184], ["O", "2i", 0.3727, 0.3243, 0.5869], ["O", "2i", 0.3914, 0.7377, 0.8286], ["O", "2i", 0.4085, 0.0259, 0.8118], ["O", "2i", 0.446, 0.3749, 0.917], ["O", "2i", 0.4547, 0.4713, 0.3196]], "relaxed_in": "r²SCAN+rVV10", "starting_structure": "a calculated one from the Materials Project", "slab": {"atoms": 168, "thickness_A": 24.6, "surface_cell": {"a": 8.18, "b": 11.79, "gamma": 109.0}}}, "values": {"surface_energy_J_per_m2": 0.49, "ionisation_energy_eV": 8.57, "electron_affinity_eV": 4.59, "ionisation_energy_hse06_eV": 9.28, "electron_affinity_hse06_eV": 4.32, "gap_at_face_eV": 3.49, "filled_surface_states_above_valence_top_eV": 0.28, "empty_surface_states_below_conduction_bottom_eV": 0.21, "tensile_surface_stress_averaged_over_directions_N_per_m": 0.4, "outer_atoms_move_out_from_slab_middle_A": {"O": -0.07}}, "ground_state": {"method": "r²SCAN+rVV10", "program": "dft", "energy_above_hull_meV_per_atom": 0, "magnetic_order": "none"}, "notes_on_the_results": {"notes": ["The values leave out spin–orbit coupling, which takes the crystal's gap from 3.97 to 3.78 eV, and can move both band edges.", "Another cut of this face, which the learned potential puts about as low or lower, wasn't calculated to the end or failed a check.", "The remaining notes are on the crystal's structure and ground state.", "The ground state's band edges weren't searched for again with spin–orbit coupling, so its gap with that may be too wide."]}, "run_times": {"this_property": ["The learned potential PET-OMat, first guess at the structure, which DFT may not use (56 atoms): 19 s on 4 vCPUs (AMD EPYC).", "The learned potential PET-OMat, screening and relaxations of candidate slabs, 4 runs: from 3.8 min (at most 128 atoms, 1 face) to 24 min (at most 128 atoms, 12 faces) on 16 vCPUs (AMD EPYC), summing to 43 min.", "r²SCAN+rVV10 relaxation in a fixed cell, 6 runs (4 k-points, cell with vacuum): from 39 s (56 atoms, 8 steps) to 2.8 min (168 atoms, 11 steps) on 16 vCPUs (AMD EPYC), summing to 11 min.", "r²SCAN+rVV10 single point, 11 runs: from 12 s (56 atoms, 18 k-points) to 62 s (168 atoms, 6 k-points, cell with vacuum) on 16 vCPUs (AMD EPYC), summing to 5.1 min.", "r²SCAN+rVV10 single point with band energies, 4 runs: from 9 s (56 atoms, 12 k-points, bands at 1 k-point) to 1.9 min (168 atoms, 6 k-points, bands at 17 k-points, cell with vacuum) on 16 vCPUs (AMD EPYC), summing to 3.7 min.", "HSE06 single point with band energies (56 atoms, 12 k-points, bands at 4 k-points): 44 s on 32 vCPUs (AMD EPYC).", "HSE06 single point (112 atoms, 4 k-points, cell with vacuum): 6.1 h on 32 vCPUs (AMD EPYC).", "HSE06 single point (56 atoms, 4 k-points, cell with vacuum): 18 min on 16 vCPUs (AMD EPYC).", "Together these used 217 vCPU-hours.", "These runs were for 4 cuts of its faces together."]}}